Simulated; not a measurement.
{"formula": "Sc2CBr2", "space_group": "R-3m", "property": "spin–orbit splittings at the band edges", "method": {"name": "r²SCAN with spin–orbit coupling", "program": "dft", "known_error": "In our tests on 11 semiconductors with no atom heavier than tellurium, r²SCAN's split-off energies were typically 5% under the measured ones (in Carrier and Wei, arXiv:cond-mat/0403409), while its gaps are usually too narrow, and its spin splittings have had only one test against measurement (Sakano et al., arXiv:1205.3005)."}, "notes": ["The bands, and so the gap, were made self-consistent with spin–orbit coupling, with no atom moved.", "The crystal has an inversion, which with time reversal keeps every level twofold, so no band's spins are split.", "Coordinates of k are in the reciprocal axes of the conventional cell."], "caution": "The crystal's structure or ground state is in some doubt; see the notes after the results.", "structure": {"cell": {"a": 3.504, "c": 28.023}, "sites": [["Sc", "6c", 0, 0, 0.3765], ["C", "3a", 0, 0, 0], ["Br", "6c", 0, 0, 0.225]], "relaxed_in": "r²SCAN+rVV10", "starting_structure": "a calculated one, made by putting other elements into a structure from the Materials Project or the Crystallography Open Database and relaxing it with the learned potential PET-OMat"}, "values": {"r²SCAN_gap_without_the_coupling_eV": 1.0, "r²SCAN_gap_with_the_coupling_eV": 0.92, "valence_top_at": "Γ", "conduction_bottom_at": "zone-boundary point k = (0.5, 0, 0.5)", "valence_spin_splitting_meV": 0, "valence_spin_splitting_coefficient_α_eV_Å": 0, "conduction_spin_splitting_meV": 0, "conduction_spin_splitting_coefficient_α_eV_Å": 0}, "ground_state": {"method": "r²SCAN+rVV10", "program": "dft", "energy_above_hull_meV_per_atom": 0, "magnetic_order": "none"}, "notes_on_the_results": {"notes": ["Without the coupling, neither edge is a threefold level that lies clear of the other bands, so no split-off energy is given.", "The remaining notes are on the crystal's structure and ground state.", "At its size, the gap in r²SCAN+rVV10 is typically 20 to 40% too narrow, by our tests, and can be under half the real one."]}, "run_times": {"this_property": ["r²SCAN single point, 2 runs (5 atoms): 5 s (100 k-points) and 6 s (432 k-points) on 4 vCPUs (Intel Xeon).", "r²SCAN single point with band energies, 3 runs (5 atoms, 100 k-points): from 5 s (bands at 20 k-points) to 7 s (bands at 89 k-points) on 4 vCPUs (Intel Xeon), summing to 17 s.", "r²SCAN+SOC single point with band energies (5 atoms, 100 k-points, with a search for the band edges over many further k-points): 9 s on 16 vCPUs (Intel Xeon).", "Together these used 4.3 vCPU-minutes."]}}